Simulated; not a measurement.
{"formula": "Sr3Ag2", "space_group": "P4/mbm", "property": "orbital make-up of the electronic states", "method": {"name": "r²SCAN, with Löwdin's projections of the states", "program": "our DFT code", "known_error": "In our tests on 61 crystals, our DFT code and VASP agreed within 0.05 eV on a centre and 1 point on a share nine times in ten, but another choice of orbitals often changes a share by 10 to 60% of itself, and typically moves a centre by 0.1 eV, or by 0.3 for an early metal's d and 0.7 for a metal's p."}, "notes": ["Our DFT code projects the states on free atoms' orbitals, made orthogonal by Löwdin's method, and our own script averages over energy, so counts and shares are approximate.", "A shell's centre is the mean energy of the middle 80% of its filled states, over all its element's atoms, and its marks are the means around their 10% and 90% points. Its count includes its share of the bonds, so a formally empty shell has one too.", "Energies are from the Fermi level, and states are counted down to −12 eV. A shell may have gaps between its marks, so its centre is a mean and needn't be a level. Weight in a distant band can pull a mark far out, and the centre too.", "Densities of states are of both spins, and are converged to about 5%, except beside narrow peaks and in dips. Those at the Fermi level are averaged over about 0.1 eV, so beside a steep edge they take in its tail.", "The rest of the states lies in shells that aren't named, such as most elements' outer s, or in no orbital, as between the atoms. Most metals' empty p shells aren't projected on, so their neighbours' counts and shares take in part of that weight.", "The empty d shell of Sr is projected on for the shares, and not for the counts.", "The d shell of Sr is wide enough to take in part of the neighbours' states, so its weight at the Fermi level can be too high."], "caution": "The crystal's structure or ground state is in some doubt; see the notes after the results.", "structure": {"cell": {"a": 8.586, "c": 4.708}, "sites": [["Sr", "2a", 0, 0, 0], ["Sr", "4h", 0.1659, 0.6659, 0.5], ["Ag", "4g", 0.3805, 0.8805, 0]], "relaxed_in": "r²SCAN", "starting_structure": "a calculated one from the Open Quantum Materials Database"}, "values": {"filled_shells": {"Ag 4d": {"electrons_per_atom": 9.9, "centre_eV": -4.94, "lower_mark_eV": -5.3, "upper_mark_eV": -4.6}}, "states_at_the_fermi_level_per_eV_per_atom": 0.78, "mean_states_per_eV_per_atom_in_ranges_from_the_fermi_level": {"−1.5 to 0 eV": 0.48, "−0.3 to 0 eV": 0.6, "0 to 0.3 eV": 0.72, "0 to 1.5 eV": 1.04}, "shares_at_the_fermi_level_percent": {"Sr 4d": 63, "Ag 4d": 2, "the rest": 36}, "states_at_the_fermi_level_per_eV_per_atom_of_its_element": {"Sr 4d": 0.82, "Ag 4d": 0.031}}, "ground_state": {"method": "r²SCAN", "program": "our DFT code", "energy_above_hull_meV_per_atom": 9, "magnetic_order": "none"}, "notes_on_the_results": {"notes": ["Within 1.5 eV of the Fermi level the density of states, per eV and atom and averaged over about 0.1 eV, is highest (1.70) at +1.10 eV. It stays above half of that from +0.53 to +1.38 eV. Within 1.5 eV of the Fermi level it is lowest (0.22) at −0.70 eV.", "The remaining notes are on the crystal's structure and ground state.", "The crystal lies 9 meV per atom above another structure of this formula, a measured one (COD 1509721) in space group R-3."]}, "run_times": {"this_property": ["Our DFT code, r²SCAN single point with density of states, 2 runs (10 atoms, 128 k-points, 896-point k-mesh for the density of states): 23 to 28 s each on 16 vCPUs (AMD EPYC).", "Of these, the runs added for the analysis of the shells (methods run: r²SCAN) used 6.1 vCPU-minutes.", "Of these, the runs added for the analysis of the Fermi level (methods run: r²SCAN) used 7.5 vCPU-minutes.", "A calculation may also rest on runs that weren't added for it."]}}